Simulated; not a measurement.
{"formula": "NaAlSeS", "space_group": "Cc", "property": "effective masses", "method": {"name": "r²SCAN without spin–orbit coupling or phonons, as the bare bands' conductivity masses, averaged over each edge's carriers at 300 K", "program": "The DFT code and BoltzTraP2 26.3.1", "known_error": "In our tests against HSE06 with spin–orbit coupling, r²SCAN's mean masses were 8% off for the electrons of 12 semiconductors and 13% off for the holes of nine, which were mostly too light."}, "notes": ["A carrier's mass is the harmonic mean over directions.", "The distance to the next band is the least at one k-point, among the states within 0.1 eV of the edge.", "Coordinates of k are in the reciprocal axes of the conventional cell.", "The remaining notes are on the crystal's structure and ground state.", "The gap in r²SCAN is typically 20 to 30% too narrow, by our tests."], "values": {"electron_mass_mₑ": 0.28, "electron_masses_by_direction_mₑ": {"at 4° from the normal to the bc plane": 0.27, "along b": 0.28, "at 4° from c": 0.3}, "electron_density_of_states_mass_mₑ": 0.28, "effective_density_of_conduction_states_at_300_K_per_cm3": 3.6e+18, "conduction_bottom_at": "Γ", "distance_to_the_next_conduction_band_eV": 0.43, "hole_mass_mₑ": 1.8, "hole_masses_by_direction_mₑ": {"along b": 1.5, "at 3° from the normal to the bc plane": 1.7, "at 3° from c": 2.7}, "hole_density_of_states_mass_mₑ": 3.6, "effective_density_of_valence_states_at_300_K_per_cm3": 1.7e+20, "valence_top_at": "zone-boundary point k = (0.5, 0.5, −0.5)", "distance_to_the_next_valence_band_eV": 0.17}, "structure": {"cell": {"a": 9.081, "b": 9.151, "c": 6.397, "beta": 133.08}, "sites": [["Na", "4a", 0, 0.1329, 0], ["Al", "4a", 0.014, 0.3807, 0.4935], ["Se", "4a", 0.1664, 0.1546, 0.7417], ["S", "4a", 0.103, 0.4103, 0.2421]], "relaxed_in": "r²SCAN", "starting_structure": "a calculated one from the Open Quantum Materials Database"}, "ground_state": {"method": "r²SCAN", "program": "dft", "energy_above_hull_meV_per_atom": 1, "magnetic_order": "none"}, "run_times": {"this_property": ["r²SCAN single point with band energies (8 atoms, 48 k-points, bands at 91 k-points): 31 s on 4 vCPUs (Intel Xeon).", "r²SCAN single point with band energies, 4 runs (8 atoms, 48 k-points): from 8 s to 15 s (both of those: bands at 320 k-points) on 16 vCPUs (AMD EPYC), summing to 45 s.", "BoltzTraP2, band interpolation and Boltzmann transport (8 atoms, 5 bands, 609 irreducible k-points): 11 s on 4 vCPUs (AMD EPYC).", "Together these used 15 vCPU-minutes."]}}